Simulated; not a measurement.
{"formula": "SiC", "space_group": "F-43m", "property": "point defect", "of": {"defect": "Cl on C's site"}, "method": {"name": "DD-RSH-CAM supercell at one k-point, with the atoms relaxed from where r²SCAN left them after a search in PBEsol, and corrected for its size, with r²SCAN's changes of energy in a larger supercell of 144 atoms", "program": "VASP 6.6.1, with our DFT code for the band gap and the permittivities, and pydefect 0.10.1 for the correction", "known_error": "This sort of defect wasn't checked systematically, but donors' levels deeper than 0.1 eV were 0.4 eV from measured ones on average, and anion vacancies' 0.2 eV; those tests had no larger supercell and no relaxation in the hybrid. This method failed a later check on impurities of many sorts, though it would have passed without the cases in Ge. It missed 6 of 24 measured levels, and we allowed at most a fifth. With each missed one put at a band edge, it was off by 19% of the gap on average, and a guess of mid-gap by 28%. That leaves out 82 more, which it hadn't settled or hadn't been run for. Of the 17 in hosts other than Ge it missed 3, and was off by 14%, against that guess's 25%."}, "notes": ["Charges from +3 to +1 were calculated, in a supercell of 72 atoms whose images lie 9.7 Å apart. There, at one mean-value k-point, away from Γ, VASP relaxed nine defect structures with PBEsol, and then, with r²SCAN, the best at each charge that the defect held. A relaxation stops, often at its first step in the second functional, once it is predicted to gain under 4 meV more in the first or 8 meV in the second, and that gain is counted. One that runs out of steps may have up to 50 meV left. The size correction (after Kumagai and Oba) uses a static permittivity of 9.8.", "Only the nearest neighbours are listed, so longer bonds may be left out.", "A shallow level's depth isn't the hybrid's own, since the model takes its mass and permittivity from the study in r²SCAN.", "The remaining notes are on the crystal's structure and ground state.", "The gap in r²SCAN is typically 20 to 30% too narrow, by our tests."], "caution": "Some of these results are doubtful; see the notes after them.", "structure": {"cell": {"a": 4.356}, "sites": [["Si", "4a", 0, 0, 0], ["C", "4c", 0.25, 0.25, 0.25]], "relaxed_in": "r²SCAN", "starting_structure": "a measured one from the Crystallography Open Database"}, "values": {"host_band_gap_eV": 2.46, "stable_charges": [3, 2, 1, 0], "further_charges_may_be_stable": true, "transition_levels": [{"charges": "+3/+2", "above_valence_band_eV": 1.52, "below_conduction_band_eV": 0.94}, {"charges": "+2/+1", "above_valence_band_eV": 1.86, "below_conduction_band_eV": 0.59}, {"charges": "+1/0", "above_valence_band_eV": 2.41, "below_conduction_band_eV": 0.04, "kind": "shallow donor"}], "capture_of_a_carrier": {"charge_before": 2, "captures": "hole", "zero_phonon_line_eV": 1.52, "relaxation_energy_eV": 0.12, "mean_phonon_energy_meV": null, "huang_rhys_factor": null, "classical_barrier_to_nonradiative_capture_eV": null, "emission_peak_if_radiative_eV": 1.4, "emission_width_at_300_K_eV": 0.19}}, "ground_state": {"method": "r²SCAN", "program": "our DFT code", "energy_above_hull_meV_per_atom": 0, "magnetic_order": "none"}, "notes_on_the_results": {"notes": ["VASP then relaxed the perfect cell and three of the defect's structures in DD-RSH-CAM, on the same lattice. The perfect cell's atoms hardly moved. The valence-band top is the perfect cell's highest level, moved by r²SCAN's step from its k-point to the true top, and the gap of 2.5 eV is DD-RSH-CAM's by our DFT code. DD-RSH-CAM's share of exact exchange falls from 100% at short range to 15% at long range, which is the inverse of the crystal's electronic permittivity, and is half way between at 0.3 Å.", "With r²SCAN, VASP also relaxed the states that are stable or nearly so in a larger supercell, of 144 atoms whose images lie 12.7 Å apart, and corrected them likewise. That changed their energies by −0.10 eV at +3, +0.10 eV at +2 and +0.24 eV at +1. DD-RSH-CAM wasn't run in that cell, and its energies at those charges are given the same changes. A still larger cell might move a level by up to as much again, either way.", "As the Fermi level rises through the gap, the defect's charge goes from +3 to +2, then +1, then 0. (+3/+2) lies 1.52 eV above the valence-band top and 0.94 eV below the conduction-band bottom. (+2/+1) lies 1.86 eV above the valence-band top and 0.59 eV below the conduction-band bottom. (+1/0) is shallow: no supercell had that charge, and a hydrogen-like model with a calculated band mass of 0.29 free-electron masses binds it by roughly 0.042 eV. No negative state was found to be stable in the gap.", "Counting from the valence-band top, the study from r²SCAN's energies, in HSE06's gap of 2.2 eV, has (+3/+2) at 1.45 eV; (+2/+1) at 1.80 eV; (+1/0) shallow, about 0.042 eV from the conduction-band bottom by a hydrogen-like model. That puts (+3/+2) 0.78 eV and (+2/+1) 0.43 eV below HSE06's conduction-band bottom.", "At a charge of +3, it has 4 Si at 2.27 Å, where C had 4 Si at 1.89 Å. At a charge of +2, with one unpaired electron and 40% of the atoms' spin on four Si, it has 4 Si at 2.30 Å, where C had 4 Si at 1.89 Å. At a charge of +1, it has 4 Si at 2.31 to 2.36 Å, where C had 4 Si at 1.89 Å.", "The defect's own relaxation in DD-RSH-CAM gained 0.00 eV at +3, 0.00 eV at +2 and 0.01 eV at +1.", "At a charge of +2 the defect can capture a hole from the valence-band top, which frees 1.52 eV. The atoms then move, by 0.4 amu^½ Å in mass-weighted distance, and give 0.12 eV to phonons, so the emission peaks at 1.40 eV. Of that relaxation, 0.06 eV is the correction for the cell's size, mostly for the ions' polarisation beyond it. The motion and its forces are only those within the cell. They relax too little within the cell for the phonons' energy to be told from noise, but by a classical estimate the band is 0.19 eV wide at half its height at 300 K. As it came, that energy is 77 meV, for a Huang–Rhys factor of 1.6, which is only for information. The two states' parabolas cross 4.0 eV up, which is the classical barrier to capture without light. Any error in DD-RSH-CAM's gap passes into these energies. With so little relaxation the barrier can't be told from noise either. This hybrid's light wasn't checked against measurement.", "No run was made at a charge of 0, so a deeper state there isn't ruled out. No run was made at a negative charge, since the search stops where PBEsol shows no level of the defect's own for more electrons, so such a state isn't ruled out.", "The functionals r²SCAN, HSE06 and DD-RSH-CAM agree that this defect can turn positive (a donor level), and that it is stable at a charge of +3, +2, +1 and 0. A level counts here however deep it is, and needn't dope the crystal. Further charges may be stable in each. Of the levels that can be compared, (+2/+1) differs most: r²SCAN, HSE06 and DD-RSH-CAM put it 81%, 78% and 76% of the way up their gaps, and differ by 5% of the gap. These results aren't independent: each hybrid starts from r²SCAN's structures and spins and tries no other charge, and r²SCAN takes HSE06's band edges.", "Across a series of dopants on C's site in this crystal, r²SCAN, HSE06 and DD-RSH-CAM only partly agree on the trend of the levels that all three give as values. Among 7 dopants, 14 pairs of those levels have the same charges and lie at least 5% of the gap apart in some functional, and all three put 10 of these pairs in the same order. That leaves out any level that one of them doesn't settle, on which they may agree less. On whether a dopant can turn positive, negative, both or neither anywhere in the gap, they agree for 7 of the 7 whose stable charges all three give."]}, "run_times": {"this_property": ["Our DFT code, r²SCAN DFPT permittivity and Born charges with their ground state (2 atoms, 432 k-points, further k-points of its own for the field's response): 5 s on 4 vCPUs (Intel Xeon Platinum 8488C).", "Our DFT code, RPA@r²SCAN dielectric matrix at one q-point with its ground state (2 atoms, 16 k-points, 186 empty bands, 150 eV screening cutoff): 2 s on 4 vCPUs (Intel Xeon).", "Our DFT code, DD-RSH-CAM single point (2 atoms, 432 k-points): 3 s on 16 vCPUs (AMD EPYC).", "Our DFT code, DD-RSH-CAM's screened stand-in single point with band energies (2 atoms, 432 k-points, bands at 1 k-point): 5 s on 16 vCPUs (AMD EPYC).", "Our DFT code, r²SCAN single point (2 atoms, 432 k-points): 3 s on 4 vCPUs (AMD EPYC).", "Our DFT code, HSE06 single point with band energies (2 atoms, 432 k-points, bands at 1 k-point): 4 s on 16 vCPUs (AMD EPYC).", "Our DFT code, r²SCAN single point with band energies (2 atoms, 10×10×10 k-mesh, bands at 4 k-points): 3 s on 4 vCPUs (AMD EPYC).", "Our DFT code, r²SCAN DFPT Γ-point phonons, permittivity and Born charges with their ground state (2 atoms, 432 k-points, further k-points of its own for the field's response): 5 s on 4 vCPUs (AMD EPYC).", "pydefect, finite-size charge corrections, 20 runs: 2 to 3 s each on 4 vCPUs (AMD EPYC), summing to 46 s.", "Its runs, timed or not, include those on the perfect crystal, and the semilocal search for the defect's structures."]}}